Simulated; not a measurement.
{"formula": "Zr4RhAg", "space_group": "P4/mmm", "property": "relaxed structure and formation energy", "method": {"name": "r²SCAN", "program": "dft", "known_error": "On alloys and other crystals with few anions or none in our tests, it missed measured formation enthalpies by 0.05 eV per atom and volumes by 1.5% on average. Its competing phases and elements may have used any of our builds. Put on one zero, their energies agreed within 0.13 meV per atom in nine of ten, but about one magnetic run in fifty ended in another state."}, "notes": ["A learned potential took the relaxation's first steps, and DFT finished it. No distortion of lower symmetry was looked for, except any that an order of spins or orbitals brings, so the crystal may be unstable against one.", "The hull is built from a list of measured and predicted phases of these elements, in the same method. Most of those were relaxed by a learned potential and then loosely by DFT, which in a few left the potential's cell as it was.", "In our tests the cohesive energies of 22 transition metals missed by 0.4 eV per atom on average, and a compound carries its elements' errors in proportion.", "The states at the Fermi level are averaged over about 0.1 eV.", "A label such as Zr1 counts that element's sites, in the structure's order.", "The formation energy is relative to ω-Zr (lower in r²SCAN than its usual form), fcc Rh and fcc Ag.", "Our list of phases has no other structure of this formula, so none was compared."], "structure": {"cell": {"a": 3.289, "c": 11.283}, "sites": [["Zr", "2g", 0, 0, 0.3287], ["Zr", "2h", 0.5, 0.5, 0.1452], ["Rh", "1a", 0, 0, 0], ["Ag", "1d", 0.5, 0.5, 0.5]], "relaxed_in": "r²SCAN", "before_relaxation": {"source": "a calculated one from the Open Quantum Materials Database", "space_group": "P4/mmm", "cell": {"a": 3.306, "c": 11.285}, "sites": [["Zr", "2g", 0, 0, 0.3285], ["Zr", "2h", 0.5, 0.5, 0.1455], ["Rh", "1a", 0, 0, 0], ["Ag", "1d", 0.5, 0.5, 0.5]]}}, "values": {"formation_energy_eV_per_atom": -0.348, "energy_above_hull_meV_per_atom": 0, "cohesive_energy_eV_per_atom": 5.53, "band_gap_eV": 0.0, "states_at_fermi_level_per_eV_per_atom": 0.6, "unenhanced_sommerfeld_coefficient_mJ_per_K2_per_mol_of_atoms": 1.42, "density_g_per_cm3": 7.83, "volume_Å3_per_atom": 20.35, "magnetic_order": "none", "dimensions_of_bonding": 3, "is_polar": false, "nearest_neighbours_Å": {"Zr–Rh": 2.84, "Zr–Ag": 3.02}, "neighbours": {"Zr1": "4 Ag at 3.02 Å and 8 Zr (4 at 3.11 and 4 at 3.29 Å)", "Zr2": "4 Rh at 2.84 Å and 9 Zr (4 at 3.11, 1 at 3.28 and 4 at 3.29 Å)", "Rh": "8 Zr at 2.84 Å and 4 Rh at 3.29 Å", "Ag": "8 Zr at 3.02 Å and 4 Ag at 3.29 Å [cuboctahedron]"}, "lowest_mixture_of_other_formulas": [{"formula": "Zr8Rh3Ag", "space_group": "P4/mmm", "share_of_atoms": 0.667, "formation_energy_eV_per_atom": -0.469, "structure_is_by_analogy": true}, {"formula": "Zr2Ag", "space_group": "I4/mmm", "share_of_atoms": 0.333, "formation_energy_eV_per_atom": -0.097, "structure_is_from": "the Materials Project"}], "energy_above_that_mixture_meV_per_atom": -3}, "notes_on_the_results": {"notes": ["The relaxed crystal is itself among the listed phases, one from OQMD.", "No lower state came from starting with parallel or opposed spins."]}, "run_times": {"relaxation_and_ground_state": ["The learned potential PET-MAD, first guess at the structure, which DFT may not use (6 atoms): 12 s on 4 vCPUs (Intel Xeon).", "r²SCAN single point, 10 runs: from 9 s (6 atoms, 256 k-points, light settings) to 33 s (12 atoms, 128 k-points, spin-polarised, light settings) on 4 vCPUs (AMD EPYC), summing to 3.0 min.", "r²SCAN relaxation (6 atoms, 324 k-points, 5 steps): 17 s on 4 vCPUs (AMD EPYC).", "r²SCAN relaxation (6 atoms, 726 k-points, 4 steps): 8 s on 16 vCPUs (AMD EPYC).", "r²SCAN single point with band energies (6 atoms, 392 k-points, bands at 164 k-points): 18 s on 4 vCPUs (AMD EPYC).", "Together these used 17 vCPU-minutes."]}}